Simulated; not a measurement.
{"formula": "Cs3K(O2)3", "space_group": "R-3c", "property": "band gap", "method": {"name": "HSE06, without phonons or spin–orbit coupling", "program": "dft", "known_error": "In our tests HSE06 and r²SCAN disagreed on which magnets are half-metals, as on Co₂MnSi and Co₂FeSi, and we have no test of one spin's gap against measurement."}, "notes": ["HSE06 exaggerates a metal's splitting of the spins, and can make a half-metal of one that really has no such gap, or no moments.", "The calculation keeps the crystal's symmetry, so it could miss a gap that needs orbitals or charges to order, or atoms to pair.", "The remaining notes are on the crystal's structure and ground state.", "r²SCAN can give a metal moments that are too large, or that the real one lacks, and can choose the wrong order."], "caution": "The crystal's structure or ground state is in some doubt; see the notes after the results.", "values": {"band_gap_eV": 0.0, "gap_of_one_spin_eV": 5.13, "sizes_of_the_largest_moments_within_atomic_spheres_μB": {"O": 0.23}}, "structure": {"cell": {"a": 13.056, "c": 8.87}, "sites": [["Cs", "18e", 0.4465, 0, 0.25], ["K", "6b", 0, 0, 0], ["O", "36f", 0.0292, 0.1872, 0.3181]], "relaxed_in": "r²SCAN", "starting_structure": "a calculated one from the Alexandria database"}, "ground_state": {"method": "r²SCAN", "program": "dft", "energy_above_hull_meV_per_atom": 36, "band_gap_eV": 0.0, "magnetic_order": "ferromagnetic", "kind_of_order_is_decided_in_this_method": false}, "notes_on_the_results": {"notes": ["It is a half-metal in HSE06: the majority spin has a gap of 5.13 eV, with the Fermi level about 1.9 eV above the gap's lower edge.", "In r²SCAN it is a half-metal too.", "The remaining notes are on the crystal's structure and ground state.", "The magnetic order is undecided, since the lowest states are too close to rank with confidence.", "The crystal's O₂ or O₃ groups have unpaired electrons, which r²SCAN spreads into a band. The superoxides of K, Rb and Cs are really insulators (Kováčik et al., 2012, arXiv:1206.1423), and this crystal may well be one too."]}, "run_times": {"this_property": ["HSE06 single point with band energies (20 atoms, 32 k-points, bands at 6 k-points, spin-polarised): 57 s on 16 vCPUs (AMD EPYC)."]}}